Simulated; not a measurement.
{"formula": "HfNiPd", "space_group": "I4mm", "property": "electric field gradients and quadrupole couplings", "method": {"name": "r²SCAN", "program": "our DFT code", "known_error": "In our tests on 74 crystals, 83 quadrupole couplings of various elements lay typically 10% from the measured ones, and within 25% four times in five, though small ones can be far off."}, "notes": ["The gradients are for atoms at rest. Vzz is the tensor's principal value of largest size. A coupling is the size of eQVzz/h, for the isotope's tabulated quadrupole moment Q (Stone, IAEA, INDC(NDS)-0833, 2021).", "Spin–orbit coupling is left out, which can move the gradients at and beside Hf. In our tests it moved some heavy elements' by next to nothing, and Bi's in Bi₂Se₃ by over half.", "The gradient at Pd is what is left of large parts that cancel. In our repeats of gradients over 0.3 × 10²¹ V/m² that passed our other checks, our DFT code's and VASP's sizes differed by over a quarter at 3 of 36 sites of Pd and 12 of 55 of Pt.", "The gradient at Ni is less sure than the known error says. In our repeats of gradients over 0.3 × 10²¹ V/m² that passed our other checks, our DFT code's and VASP's sizes differed by over a quarter at 17 of 48 sites of Ni and 12 of 44 of Ir, against 4% of all others."], "caution": "Some of these results are doubtful; see the notes after them.", "values": {"sites": {"Hf": {"Vzz_1e21_V_per_m2": 3.6, "asymmetry": 0.0, "Vzz_axis": "along c (along its bonds to Ni and Pd)", "isotope": "177Hf", "quadrupole_coupling_size_MHz": 293, "highest_NQR_line_MHz": 62.8}, "Ni": {"Vzz_1e21_V_per_m2": -5.74, "asymmetry": 0.0, "isotope": "61Ni", "quadrupole_coupling_size_MHz": 22.5, "highest_NQR_line_MHz": 11.2}, "Pd": {"Vzz_1e21_V_per_m2": -7.99, "asymmetry": 0.0, "isotope": "105Pd", "quadrupole_coupling_size_MHz": 128, "highest_NQR_line_MHz": 38.3}}}, "structure": {"cell": {"a": 3.292, "c": 8.521}, "sites": [["Hf", "2a", 0, 0, 0], ["Ni", "2a", 0, 0, 0.3484], ["Pd", "2a", 0, 0, 0.6751]], "relaxed_in": "r²SCAN", "starting_structure": "a calculated one from the Alexandria database"}, "ground_state": {"method": "r²SCAN", "program": "our DFT code", "energy_above_hull_meV_per_atom": 100, "magnetic_order": "none"}, "notes_on_the_results": {"notes": ["At Ni and Pd, a coarser mesh of k-points may change the gradient by up to a quarter, or by 0.04 × 10²¹ V/m² where it is small."]}, "run_times": {"this_property": ["Our DFT code, r²SCAN single point with electric field gradients (3 atoms, 23,328 k-points): 30 s on 16 vCPUs (AMD EPYC).", "Our DFT code, r²SCAN single point with electric field gradients (3 atoms, 9,000 k-points): 44 s on 4 vCPUs (AMD EPYC).", "Together these used 11 vCPU-minutes."]}}